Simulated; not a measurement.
{"formula": "Sr6Au5P", "space_group": "Immm", "property": "Mössbauer parameters", "of": {"nucleus": "197Au"}, "method": {"name": "r²SCAN", "program": "dft", "known_error": "Those of linear gold(I) were 11 to 38% too small, and those of square-planar gold(III) up to 1.9 mm/s off, most of all where the measured one is near zero."}, "notes": ["Spin–orbit coupling is left out, which can move the gradients at and beside Au. In our tests it moved some heavy elements' by next to nothing, and Bi's in Bi₂Se₃ by over half.", "Where the asymmetry is near 1, the signs and Vzz's axis say little.", "The line was fitted to shifts from −1.47 to +2.45 mm/s, so one outside that range may be further off."], "caution": "Some of these results are doubtful; see the notes after them.", "values": {"sites": {"Au1": {"isomer_shift_mm_per_s": null, "quadrupole_splitting_mm_per_s": 1.62, "Vzz_1e21_V_per_m2": 15.1, "asymmetry": 0.18, "Vzz_axis": "along b"}, "Au2": {"isomer_shift_mm_per_s": null, "quadrupole_splitting_mm_per_s": 0.49, "Vzz_1e21_V_per_m2": 4.02, "asymmetry": 1.0}, "Au3": {"isomer_shift_mm_per_s": null, "quadrupole_splitting_mm_per_s": -0.66, "Vzz_1e21_V_per_m2": -6.22, "asymmetry": 0.04, "Vzz_axis": "along b"}}}, "structure": {"cell": {"a": 5.32, "b": 7.594, "c": 16.227}, "sites": [["Sr", "4g", 0, 0.2616, 0], ["Sr", "8l", 0, 0.244, 0.3385], ["Au", "2b", 0, 0.5, 0.5], ["Au", "4i", 0, 0, 0.1659], ["Au", "4j", 0.5, 0, 0.3203], ["P", "2c", 0.5, 0.5, 0]], "relaxed_in": "r²SCAN", "starting_structure": "a guess, made by putting other elements into a known structure and scaling its cell"}, "ground_state": {"method": "r²SCAN", "program": "dft", "energy_above_hull_meV_per_atom": 67, "magnetic_order": "none"}, "notes_on_the_results": {"notes": ["The parameters are for atoms at rest. Velocities are for the γ ray of 77.3 keV. The splitting has the sign of eQVzz, for the ground level's tabulated quadrupole moment Q of +547 mb (Stone, IAEA, INDC(NDS)-0833, 2021). A site's number counts its element's sites in the structure's order.", "At Au1 the isomer shift comes out as +7.43 mm/s.", "At Au2 the isomer shift comes out as +6.54 mm/s.", "At Au2, a coarser mesh of k-points changes the quadrupole splitting by 0.06 mm/s.", "At Au2 the asymmetry is so near 1 that the quadrupole splitting and Vzz have no sign.", "At Au3 the isomer shift comes out as +7.47 mm/s.", "At Au3, a coarser mesh of k-points changes the quadrupole splitting by 0.07 mm/s.", "By Löwdin's projections in the DFT code, Au1's d orbitals hold 9.72 electrons, and dxy + dx²−y² − (dxz + dyz)/2 − dz² is −0.02, with z along the axis of Vzz; Au2's d orbitals hold 9.71 electrons, and dxy + dx²−y² − (dxz + dyz)/2 − dz² is 0.00, with z along the axis of Vzz; Au3's d orbitals hold 9.72 electrons, and dxy + dx²−y² − (dxz + dyz)/2 − dz² is +0.01, with z along the axis of Vzz. These counts move charge from anions to cations, so they compare only between sites with like neighbours, and to about 0.03 electron. A positive imbalance makes Vzz more positive, but uneven p orbitals, which aren't counted, often outweigh it.", "The isomer shift is against a source in Pt, from the density at the nucleus by a straight line that is fitted to the measured shifts of 12 sites. It misses those by nearly a fifth of their range, so the shift isn't given as a value."]}, "run_times": {"this_property": ["r²SCAN single point with electric field gradients (12 atoms, 560 k-points): 2.3 min on 4 vCPUs (Intel Xeon).", "r²SCAN single point with electric field gradients on a coarser k-mesh as a check (12 atoms, 320 k-points): 56 s on 4 vCPUs (Intel Xeon).", "r²SCAN single point (12 atoms, 320 k-points): 16 s on 16 vCPUs (AMD EPYC).", "Together these used 17 vCPU-minutes."]}}